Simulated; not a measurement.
{"formula": "MgMnAu6", "space_group": "C2/m", "property": "magnetic moments under pressure", "method": {"name": "r²SCAN, from cells of slightly less and more volume with the shape and atoms relaxed, at 0 K", "program": "dft", "known_error": "In our tests of r²SCAN on three strongly magnetic metals, the net moment's fall with pressure was within 12% of the measured one in two of them, but three times too small in YFe₂, and in 29 crystals whose d ln m/d ln V was 1 or more, another meta-GGA found no magnetic order in half, and typically differed by a factor of two in the rest."}, "notes": ["The values leave out spin–orbit coupling.", "The remaining notes are on the crystal's structure and ground state.", "r²SCAN can give a metal moments that are too large, or that the real one lacks, and can choose the wrong order."], "values": {"log_moment_slope_with_log_volume": 0.2, "hydrostatic_bulk_modulus_GPa": 132}, "structure": {"cell": {"a": 9.204, "b": 4.069, "c": 8.168, "beta": 116.36}, "sites": [["Mg", "2a", 0, 0, 0], ["Mn", "2c", 0, 0, 0.5], ["Au", "4i", 0.2501, 0, 0.8734], ["Au", "4i", 0.2509, 0, 0.377], ["Au", "4i", 0.4985, 0, 0.2503]], "relaxed_in": "r²SCAN", "starting_structure": "a calculated one from the Alexandria database"}, "ground_state": {"method": "r²SCAN", "program": "dft", "energy_above_hull_meV_per_atom": 12, "magnetic_order": "antiferromagnetic"}, "notes_on_the_results": {"notes": ["With 2% less and more volume (steps of 0.02 in ln V), and the shape and atoms relaxed, in the same magnetic order, the pressure changes by +2.77 and −2.49 GPa, which is a bulk modulus of 132 GPa. Each 1% of volume changes a by 0.28%, b by 0.36% and c by 0.38%, and the angles too.", "The integral of the spin density's size, which is 0.62 μB per atom, changes by −0.40% when squeezed and by +0.38% when stretched, so d ln m/d ln V is 0.20."]}, "run_times": {"this_property": ["r²SCAN relaxation in a fixed cell, 9 runs (16 atoms, 400 k-points, spin-polarised): from 70 s to 1.9 min (both of those: 3 steps) on 16 vCPUs, summing to 14 min."]}}